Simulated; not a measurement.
{"property": "XPS core-level shifts at a defect", "host": "wurtzite GaN", "formula": "GaN", "space_group": "P6_3mc", "defect": "P on a site of N next to a vacancy of Ga", "symbol": "P_N–v_Ga(-3)", "charge": -3, "series": ["Core-level shifts of P in wurtzite GaN", "Core-level shifts of the host's atoms around a guest on a site of N next to a vacancy of Ga in wurtzite GaN"], "method": "Every value is calculated by DFT, and not measured, in the plane-wave PAW program VASP 6.6.1. The cell has 156 sites, on a lattice from r²SCAN in our DFT code, with one mean-value k-point, a cutoff of 410 eV, a finer grid for the density than usual and the PAW files Ga_d_GW, N and P_GW. The start is the lowest state of this charge in an earlier search of many sites, shapes and spins, in r²SCAN and HSE06. Its relaxation is in the meta-GGA r²SCAN, as a closed shell. That state's bonds, charges and core levels are used to choose at most three atoms, within 5.5 Å of the defect. On that structure, r²SCAN, the screened hybrid HSE06 and the GGA PBEsol give each one's binding energy as the difference of two total energies (ΔSCF), without and with a whole core hole. Its electron leaves the cell, the valence electrons relax, and the atoms and the other core electrons are held. The hole has no spin, and there is no spin–orbit coupling. Such an energy holds a constant of the PAW file, so only its shift is given, from a reference in the same supercell. Our own code aligns each cell with the perfect one by its far atoms' core levels, and takes out the potential of a charged defect's images, as Kumagai and Oba's point charges (Phys. Rev. B 89, 195205) in the crystal's calculated static permittivity. Bader charges are from critic2, with the smooth valence density summed in the whole density's basins, so they can differ from all-electron ones. The warm-ups start from neutral atoms' density, which in a charged cell draws a harmless warning from VASP's mixer (BRMIX).", "definitions": "A positive shift is to a higher binding energy. It's that between two peaks of one sample, with one Fermi level, in the limit of few defects. A defect that moves the Fermi level also moves all the peaks together, which isn't counted. A charged defect's own potential is counted, with no screening by free carriers or by a nearby defect of the other sign. The initial-state part is from the Kohn–Sham core level in the ground state, and the screening part is the rest, which is negative where the electrons screen the hole better than at the reference. The final state is the one that an SCF with a closed shell reached, and there are no satellites, widths or intensities. Few atoms lie beside a dilute defect, so a shift doesn't show that its peak could be seen. A small v is a vacancy.", "lab_check": "This method missed its lab check, whose mark was a mean miss of 25%. On 36 shifts of a host's atom with one or two known bonds changed, r²SCAN's mean miss was 0.63 eV, or 56% of the measured shifts' mean size (59% in HSE06 and 52% in PBEsol). Of the 34 that were measured at 0.3 eV or more, it gave 33 the right sign and 1 almost no shift, but it gave the smaller shift of Si–H in silicon the wrong sign. All are lines of O, C, Si, Ge or As, so no metal's line was checked, and none was measured at a lone defect in a bulk crystal. They are of the same bond at a surface, at an interface or in a film, where its strain, screening and charge differ. Our shift was too large in 13 of the 14 where our defect was charged (mostly O–H), and too small in 15 of the 22 where it was neutral. On 6 shifts between two forms of a guest, mostly in heavily doped or implanted samples, r²SCAN's mean miss was 2.55 eV (89%), with every sign right. Most of that miss is from two shifts in SiO₂ between forms of opposite charge, which it made about 2.5 times too large.", "known_error": "In our tests in r²SCAN, a cell about twice as large moved 35 shifts at 16 charged defects by a mean 0.02 eV (1.5% of their mean size) and at most 0.08, and 12 shifts at 6 neutral ones by a mean 0.04 eV (6%) and at most 0.15, at a deep defect in silicon. A cutoff of 600 eV with harder PAW files for the light elements moved 20 shifts by a mean 0.01 eV (0.7%). Like atoms' core levels in the perfect cells differ by up to 0.04 eV, and mostly by under 0.01, so a shift of under 0.1 eV means little. Searching 61 defects again, with three times the random moves, found a lower state at 7 of their 183 stable charges (4%).", "notes": ["In our tests on a few gas molecules, the frozen core of this PAW file for P made P 2p shifts about 8% larger than all-electron ΔSCF's in PySCF."], "lines": [{"line": "P 2p", "atom": "P1", "which": "the defect's own P", "neighbours_in_r²SCAN": "3 Ga at 2.23 to 2.24 Å", "Bader_charge_in_r²SCAN_e": -0.8, "against": "the line of P_Ga(+2) in the same crystal", "shift_eV": {"r²SCAN": -7.81, "HSE06": -7.98, "PBEsol": -7.3}, "agreement_between_methods": "The three methods agree on the sign. They span 0.68 eV, or 9% of their mean size.", "parts_in_r²SCAN_eV": {"initial_state": -7.23, "screening": -0.58}, "alignment_and_images_included_in_r²SCAN_eV": -1.67, "reference_sites_in_r²SCAN": [{"neighbours": "4 N at 1.69 to 1.70 Å", "Bader_charge_e": 3.33}]}, {"line": "Ga 2p", "atom": "Ga5", "which": "the Ga whose bonds the defect changes most, or one of several such, which is on or near a site of its own, 2.2 Å from the nearest part of the defect", "neighbours_in_r²SCAN": "3 N at 1.97 to 1.98 Å and 1 P at 2.23 Å", "Bader_charge_in_r²SCAN_e": 1.33, "against": "the line of Ga in the perfect crystal", "shift_eV": {"r²SCAN": -1.46, "HSE06": -1.49, "PBEsol": -1.43}, "agreement_between_methods": "The three methods agree on the sign. They span 0.06 eV, or 4% of their mean size.", "parts_in_r²SCAN_eV": {"initial_state": -1.2, "screening": -0.26}, "alignment_and_images_included_in_r²SCAN_eV": -0.97, "reference_sites_in_r²SCAN": [{"neighbours": "4 N at 1.95 Å", "Bader_charge_e": 1.61}]}, {"line": "N 1s", "atom": "N2", "which": "the N whose bonds the defect changes most, or one of several such, which is on or near a site of its own, 2.2 Å from the nearest part of the defect", "neighbours_in_r²SCAN": "3 Ga at 1.84 to 1.85 Å", "Bader_charge_in_r²SCAN_e": -1.59, "against": "the line of N in the perfect crystal", "shift_eV": {"r²SCAN": -2.57, "HSE06": -2.65, "PBEsol": -2.47}, "agreement_between_methods": "The three methods agree on the sign. They span 0.18 eV, or 7% of their mean size.", "parts_in_r²SCAN_eV": {"initial_state": -2.57, "screening": 0.0}, "alignment_and_images_included_in_r²SCAN_eV": -0.98, "reference_sites_in_r²SCAN": [{"neighbours": "4 Ga at 1.95 Å", "Bader_charge_e": -1.61}]}], "structure_in_r²SCAN": {"shape": "One P lies 0.59 Å from a 4-fold site of N, with 3 Ga at 2.23 to 2.24 Å. A 4-fold site of Ga is empty, 1.36 Å from the P.", "largest_force_eV_per_Å": 0.02, "triplet_above_the_closed_shell_at_this_structure_and_k_point_eV": 1.72, "nearest_and_most_shifted_atoms": {"columns": "atom, x, y and z (Å from the defect's middle), Bader charge (e), and initial-state shift (eV; Ga 2p, N 1s and P 2p) from its own site in the perfect crystal, or for one of the defect's own atoms from its reference", "rows": ["P1 0.003 0.643 -0.220 -0.80 -7.23", "N2 -1.800 -1.682 -0.513 -1.59 -2.57", "N3 1.799 -1.687 -0.505 -1.59 -2.56", "Ga4 1.624 2.100 0.258 +1.33 -1.20", "Ga5 -1.622 2.098 0.255 +1.33 -1.20", "Ga6 0.002 1.148 -2.404 +1.33 -1.17", "N7 -0.008 -0.640 2.481 -1.60 -2.54", "Ga8 -0.008 1.190 2.791 +1.62 -1.33", "Ga9 1.568 -1.548 2.783 +1.62 -1.34", "Ga10 1.576 -1.563 -2.342 +1.61 -1.38", "Ga11 -1.589 -3.364 0.204 +1.61 -1.37", "Ga12 -1.583 -1.548 2.791 +1.62 -1.34", "Ga13 -1.584 -1.562 -2.350 +1.61 -1.39", "Ga14 -3.160 -0.650 0.200 +1.61 -1.36", "Ga15 3.157 -0.650 0.205 +1.62 -1.36", "Ga16 1.592 -3.373 0.209 +1.61 -1.37"]}, "references": {"P_Ga(+2)": "One P lies on a 4-fold site of Ga, with 4 N at 1.69 to 1.70 Å."}, "primitive_cell_Å": ["3.1839 0.0000 0.0000", "-1.5920 2.7574 0.0000", "0.0000 0.0000 5.1846"], "supercell_matrix": [[3, -1, 1], [-2, -3, 2], [1, -2, -2]], "nearest_image_Å": 12.6}, "run_times": ["r²SCAN relaxation in VASP, with core levels and a triplet's single point, 2 runs (155 to 156 atoms): 953 to 1,227 s each on 16 vCPUs (AMD EPYC, Intel Xeon).", "r²SCAN relaxation of the perfect cell in VASP, with core levels (156 atoms): 701 s on 16 vCPUs (AMD EPYC).", "r²SCAN single point in VASP, and its Bader charges in critic2, 3 runs (155 to 156 atoms): 529 to 612 s each on 16 vCPUs (AMD EPYC, Intel Xeon).", "r²SCAN single points without a core hole and with each, in VASP, from a semilocal warm-up, 4 runs (155 to 156 atoms): 570 to 1,465 s each on 16 vCPUs (AMD EPYC, Intel Xeon).", "HSE06 single point without a core hole, in VASP, from a semilocal warm-up, 3 runs (155 to 156 atoms): 2,186 to 3,015 s each on 16 vCPUs (AMD EPYC, Intel Xeon).", "HSE06 single point with a core hole, in VASP, from a semilocal warm-up, 6 runs (155 to 156 atoms): 1,786 to 3,425 s each on 16 vCPUs (AMD EPYC, Intel Xeon).", "PBEsol single points without a core hole and with each, in VASP, from a semilocal warm-up, 4 runs (155 to 156 atoms): 486 to 1,536 s each on 16 vCPUs (AMD EPYC, Intel Xeon).", "PBEsol single point without a core hole, in VASP, from a semilocal warm-up (156 atoms): 181 s on 16 vCPUs (Intel Xeon)."]}